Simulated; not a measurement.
{"formula": "ScZr4Ti", "space_group": "P-1", "property": "Bader charges", "method": {"name": "r²SCAN, with Bader's analysis of the density", "program": "our DFT code", "known_error": "In our tests on over 100 crystals, our DFT code's and VASP's mean charges of an element differed by 0.01 e in the median, and by about 0.3 e at most, in perchlorates, where our DFT code's match a calculation with all the electrons."}, "notes": ["Sites are numbered by element in the order of the structure's list, and are given only where an element's atoms differ by 0.05 e or more.", "A Bader charge is not an oxidation state: in a salt it's usually smaller, and in an alloy it also counts how the atoms share the space.", "Our own script averages the atoms' charges, and gives any maximum of the density on a bond between two like atoms of a non-metal or metalloid to those atoms.", "Electrons between the atoms, as in an electride, count as an atom's unless the density has a maximum there."], "values": {"mean_charges_e": {"Sc": 1.11, "Zr": -0.29, "Ti": 0.05}, "charges_of_unlike_sites_e": {"Zr1": -0.47, "Zr2": -0.17, "Zr3": -0.6, "Zr4": 0.07}, "mean_basin_volumes_Å3": {"Sc": 14.5, "Zr": 25.6, "Ti": 18.8}}, "structure": {"cell": {"a": 5.395, "b": 5.996, "c": 8.768, "alpha": 106.75, "beta": 91.58, "gamma": 90.14}, "sites": [["Sc", "2i", 0.2296, 0.0679, 0.4215], ["Zr", "2i", 0.1546, 0.3623, 0.7749], ["Zr", "2i", 0.29, 0.8556, 0.754], ["Zr", "2i", 0.3223, 0.5508, 0.3857], ["Zr", "2i", 0.3329, 0.726, 0.0743], ["Ti", "2i", 0.1758, 0.2085, 0.0764]], "relaxed_in": "r²SCAN", "starting_structure": "a calculated one from the Alexandria database"}, "ground_state": {"method": "r²SCAN", "program": "our DFT code", "energy_above_hull_meV_per_atom": 82, "magnetic_order": "none"}, "run_times": {"this_property": ["Our DFT code, r²SCAN single point with Bader charges (12 atoms, 350 k-points): 29 s on 16 vCPUs (AMD EPYC)."]}}